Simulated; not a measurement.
{"formula": "C20H14F2O3", "space_group": "P-1", "property": "electric field gradients and quadrupole couplings", "method": {"name": "r²SCAN+rVV10", "program": "dft", "known_error": "In our tests on 74 crystals, 83 quadrupole couplings of various elements lay typically 10% from the measured ones, and within 25% four times in five, though small ones can be far off."}, "notes": ["The gradients are for atoms at rest. Vzz is the tensor's principal value of largest size. A coupling is the size of eQVzz/h, for the isotope's tabulated quadrupole moment Q (Stone, IAEA, INDC(NDS)-0833, 2021). A site's number counts its element's sites in the structure's order.", "Our tests had no ²H. Where water or a CH₃, NH₃ or NH₄ group turns, a measured coupling is an average, and can be far smaller.", "The remaining notes are on the crystal's structure and ground state.", "In a crystal of molecules, the gap in r²SCAN+rVV10 was typically 35 to 45% narrower than by G₀W₀ in our tests."], "caution": "Some of these results are doubtful; see the notes after them.", "values": {"sites": {"C1": {"Vzz_1e21_V_per_m2": 2.34, "asymmetry": 0.11}, "C2": {"Vzz_1e21_V_per_m2": -3.48, "asymmetry": 0.75}, "C3": {"Vzz_1e21_V_per_m2": -3.9, "asymmetry": 0.23}, "C4": {"Vzz_1e21_V_per_m2": 1.25, "asymmetry": 0.32}, "C5": {"Vzz_1e21_V_per_m2": 2.43, "asymmetry": 0.11}, "C6": {"Vzz_1e21_V_per_m2": 2.48, "asymmetry": 0.07}, "C7": {"Vzz_1e21_V_per_m2": -3.52, "asymmetry": 0.7}, "C8": {"Vzz_1e21_V_per_m2": 1.94, "asymmetry": 0.35}, "C9": {"Vzz_1e21_V_per_m2": -3.71, "asymmetry": 0.24}, "C10": {"Vzz_1e21_V_per_m2": 2.71, "asymmetry": 0.24}, "C11": {"Vzz_1e21_V_per_m2": 3.57, "asymmetry": 0.14}, "C12": {"Vzz_1e21_V_per_m2": -4.27, "asymmetry": 0.95}, "C13": {"Vzz_1e21_V_per_m2": 1.13, "asymmetry": 0.64}, "C14": {"Vzz_1e21_V_per_m2": 2.39, "asymmetry": 0.12}, "C15": {"Vzz_1e21_V_per_m2": 4.8, "asymmetry": 0.18}, "C16": {"Vzz_1e21_V_per_m2": 2.62, "asymmetry": 0.25}, "C17": {"Vzz_1e21_V_per_m2": 2.36, "asymmetry": 0.15}, "C18": {"Vzz_1e21_V_per_m2": 0.74, "asymmetry": 0.82}, "C19": {"Vzz_1e21_V_per_m2": -4.26, "asymmetry": 0.92}, "C20": {"Vzz_1e21_V_per_m2": 2.49, "asymmetry": 0.13}, "H1": {"Vzz_1e21_V_per_m2": 2.88, "asymmetry": 0.07, "isotope": "2H", "quadrupole_coupling_size_MHz": 0.199, "highest_NQR_line_MHz": 0.153}, "H2": {"Vzz_1e21_V_per_m2": 2.9, "asymmetry": 0.07, "isotope": "2H", "quadrupole_coupling_size_MHz": 0.2, "highest_NQR_line_MHz": 0.154}, "H3": {"Vzz_1e21_V_per_m2": 2.93, "asymmetry": 0.1, "isotope": "2H", "quadrupole_coupling_size_MHz": 0.202, "highest_NQR_line_MHz": 0.157}, "H4": {"Vzz_1e21_V_per_m2": 2.89, "asymmetry": 0.08, "isotope": "2H", "quadrupole_coupling_size_MHz": 0.2, "highest_NQR_line_MHz": 0.154}, "H5": {"Vzz_1e21_V_per_m2": 2.88, "asymmetry": 0.06, "isotope": "2H", "quadrupole_coupling_size_MHz": 0.199, "highest_NQR_line_MHz": 0.152}, "H6": {"Vzz_1e21_V_per_m2": 2.83, "asymmetry": 0.03, "isotope": "2H", "quadrupole_coupling_size_MHz": 0.195, "highest_NQR_line_MHz": 0.148}, "H7": {"Vzz_1e21_V_per_m2": 2.69, "asymmetry": 0.06, "isotope": "2H", "quadrupole_coupling_size_MHz": 0.186, "highest_NQR_line_MHz": 0.142}, "H8": {"Vzz_1e21_V_per_m2": 2.87, "asymmetry": 0.07, "isotope": "2H", "quadrupole_coupling_size_MHz": 0.198, "highest_NQR_line_MHz": 0.152}, "H9": {"Vzz_1e21_V_per_m2": 2.88, "asymmetry": 0.03, "isotope": "2H", "quadrupole_coupling_size_MHz": 0.199, "highest_NQR_line_MHz": 0.151}, "H10": {"Vzz_1e21_V_per_m2": 2.68, "asymmetry": 0.07, "isotope": "2H", "quadrupole_coupling_size_MHz": 0.185, "highest_NQR_line_MHz": 0.142}, "H11": {"Vzz_1e21_V_per_m2": 2.82, "asymmetry": 0.02, "isotope": "2H", "quadrupole_coupling_size_MHz": 0.195, "highest_NQR_line_MHz": 0.147}, "H12": {"Vzz_1e21_V_per_m2": 2.79, "asymmetry": 0.04, "isotope": "2H", "quadrupole_coupling_size_MHz": 0.193, "highest_NQR_line_MHz": 0.146}, "H13": {"Vzz_1e21_V_per_m2": 2.89, "asymmetry": 0.07, "isotope": "2H", "quadrupole_coupling_size_MHz": 0.2, "highest_NQR_line_MHz": 0.153}, "H14": {"Vzz_1e21_V_per_m2": 2.91, "asymmetry": 0.06, "isotope": "2H", "quadrupole_coupling_size_MHz": 0.201, "highest_NQR_line_MHz": 0.154}, "O1": {"Vzz_1e21_V_per_m2": 17.5, "asymmetry": 0.67, "Vzz_axis": "at 30° to its shortest bond (to C)", "isotope": "17O", "quadrupole_coupling_size_MHz": 10.8, "highest_NQR_line_MHz": 3.03}, "O2": {"Vzz_1e21_V_per_m2": 17.8, "asymmetry": 0.65, "Vzz_axis": "at 31° to its shortest bond (to C)", "isotope": "17O", "quadrupole_coupling_size_MHz": 11.0, "highest_NQR_line_MHz": 3.1}, "O3": {"Vzz_1e21_V_per_m2": -17.4, "asymmetry": 0.17, "Vzz_axis": "at 89° to its shortest bond (to C)", "isotope": "17O", "quadrupole_coupling_size_MHz": 10.8, "highest_NQR_line_MHz": 3.21}, "F1": {"Vzz_1e21_V_per_m2": 27.5, "asymmetry": 0.15}, "F2": {"Vzz_1e21_V_per_m2": 27.6, "asymmetry": 0.18}}}, "structure": {"cell": {"a": 6.402, "b": 9.238, "c": 13.203, "alpha": 101.7, "beta": 99.96, "gamma": 93.06}, "sites": [["C", "2i", 0.013, 0.3095, -0.0039], ["C", "2i", 0.0177, 0.6186, 0.8224], ["C", "2i", 0.0898, 0.2167, 0.6339], ["C", "2i", 0.0931, 0.3497, 0.7053], ["C", "2i", 0.0835, 0.0173, 0.21], ["C", "2i", 0.1106, 0.6808, 0.9262], ["C", "2i", 0.1172, 0.924, 0.2805], ["C", "2i", 0.1544, 0.2128, 0.5381], ["C", "2i", 0.1518, 0.4824, 0.679], ["C", "2i", 0.1975, 0.4324, 0.2061], ["C", "2i", 0.2171, 0.3452, 0.5148], ["C", "2i", 0.2251, 0.3632, 0.0251], ["C", "2i", 0.2195, 0.4833, 0.5833], ["C", "2i", 0.2343, 0.0358, 0.1482], ["C", "2i", 0.291, 0.6162, 0.5472], ["C", "2i", 0.2992, 0.848, 0.2909], ["C", "2i", 0.3205, 0.4242, 0.1285], ["C", "2i", 0.3493, 0.7636, 0.6227], ["C", "2i", 0.4134, 0.9589, 0.1588], ["C", "2i", 0.4476, 0.8645, 0.2278], ["H", "2i", 0.061, 0.9268, 0.7973], ["H", "2i", 0.0559, 0.7381, 0.0855], ["H", "2i", 0.044, 0.3511, 0.7796], ["H", "2i", 0.1506, 0.1075, 0.4837], ["H", "2i", 0.2119, 0.1071, 0.0923], ["H", "2i", 0.2068, 0.8101, 0.6455], ["H", "2i", 0.2658, 0.4803, 0.288], ["H", "2i", 0.278, 0.7209, 0.9463], ["H", "2i", 0.2652, 0.3461, 0.4403], ["H", "2i", 0.3242, 0.7764, 0.3469], ["H", "2i", 0.4271, 0.8394, 0.5844], ["H", "2i", 0.4528, 0.7528, 0.6952], ["H", "2i", 0.4874, 0.4649, 0.1476], ["H", "2i", 0.4109, 0.1944, 0.7676], ["O", "2i", 0.0322, 0.0833, 0.6559], ["O", "2i", 0.1445, 0.615, 0.7467], ["O", "2i", 0.3096, 0.604, 0.455], ["F", "2i", 0.3449, 0.3557, 0.9495], ["F", "2i", 0.4374, 0.0229, 0.8996]], "relaxed_in": "r²SCAN+rVV10", "starting_structure": "a measured one from the Crystallography Open Database"}, "ground_state": {"method": "r²SCAN+rVV10", "program": "dft", "energy_above_hull_meV_per_atom": 263, "magnetic_order": "none"}, "notes_on_the_results": {"notes": ["By Löwdin's projections, O1's p orbital along the axis of Vzz holds 1.25 electrons, and the two across it 1.72 each on average; O2's p orbital along the axis of Vzz holds 1.25 electrons, and the two across it 1.73 each on average; O3's p orbital along the axis of Vzz holds 1.85 electrons, and the two across it 1.45 each on average. These counts move charge from anions to cations, so they compare only between sites with like neighbours, and to about 0.03 electron. In our tests such counts followed large changes of a gradient, but not always those of about 10%.", "Where the asymmetry is near 1, Vzz's sign and axis say little.", "The remaining notes are on the crystal's structure and ground state.", "Its volume ends 10% smaller than in the measured structure from which it began. The calculation leaves out thermal and zero-point expansion."]}, "run_times": {"this_property": ["r²SCAN+rVV10 single point with electric field gradients (78 atoms, 60 k-points): 21 s on 16 vCPUs (AMD EPYC).", "r²SCAN+rVV10 single point (78 atoms, 60 k-points): 82 s on 16 vCPUs (Intel Xeon).", "Together these used 27 vCPU-minutes."]}}